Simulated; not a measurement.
{"formula": "HfTeS", "space_group": "P3m1", "property": "orbital make-up of the electronic states", "method": {"name": "r²SCAN+rVV10, with Löwdin's projections of the states", "program": "our DFT code", "known_error": "In our tests on 61 crystals, our DFT code and VASP agreed within 0.05 eV on a centre and 1 point on a share nine times in ten, but another choice of orbitals often changes a share by 10 to 60% of itself, and typically moves a centre by 0.1 eV, or by 0.3 for an early metal's d and 0.7 for a metal's p."}, "notes": ["Our DFT code projects the states on free atoms' orbitals, made orthogonal by Löwdin's method, and our own script averages over energy, so counts and shares are approximate.", "A shell's centre is the mean energy of the middle 80% of its filled states, over all its element's atoms, and its marks are the means around their 10% and 90% points. Its count includes its share of the bonds, so a formally empty shell has one too.", "Energies are from the Fermi level, and states are counted down to −17 eV. A shell may have gaps between its marks, so its centre is a mean and needn't be a level. Weight in a distant band can pull a mark far out, and the centre too.", "Densities of states are of both spins, and are converged to about 5%, except beside narrow peaks and in dips. Those at the Fermi level are averaged over about 0.1 eV, so beside a steep edge they take in its tail.", "The rest of the states lies in shells that aren't named, such as most elements' outer s, or in no orbital, as between the atoms. Most metals' empty p shells aren't projected on, so their neighbours' counts and shares take in part of that weight.", "These states are calculated without spin–orbit coupling, which would split Hf 5d and Te 5p."], "caution": "The crystal's structure or ground state is in some doubt; see the notes after the results.", "structure": {"cell": {"a": 3.799, "c": 6.372}, "sites": [["Hf", "1a", 0, 0, 0], ["Te", "1b", "1/3", "2/3", 0.2933], ["S", "1c", "2/3", "1/3", 0.7976]], "relaxed_in": "r²SCAN+rVV10", "starting_structure": "a calculated one from the Materials Project"}, "values": {"filled_shells": {"Hf 5d": {"electrons_per_atom": 2.7, "centre_eV": null, "lower_mark_eV": null, "upper_mark_eV": -1.6}, "Te 5s": {"electrons_per_atom": 1.8, "centre_eV": -11.35, "lower_mark_eV": -12.0, "upper_mark_eV": -7.7}, "Te 5p": {"electrons_per_atom": 4.3, "centre_eV": -2.82, "lower_mark_eV": -5.0, "upper_mark_eV": -1.4}, "S 3p": {"electrons_per_atom": 4.6, "centre_eV": -4.3, "lower_mark_eV": -5.6, "upper_mark_eV": -2.4}}, "states_at_the_fermi_level_per_eV_per_atom": 0.036, "mean_states_per_eV_per_atom_in_ranges_from_the_fermi_level": {"−1.5 to 0 eV": 0.19, "−0.3 to 0 eV": 0.037, "0 to 0.3 eV": 0.23, "0 to 1.5 eV": 0.49}, "shares_at_the_fermi_level_percent": {"Hf 5d": 65, "S 3p": 16, "Te 5p": 11, "Te 5s": 1, "the rest": 7}, "states_at_the_fermi_level_per_eV_per_atom_of_its_element": {"Hf 5d": 0.071, "Te 5s": 0.001, "Te 5p": 0.013, "S 3p": 0.017}}, "ground_state": {"method": "r²SCAN+rVV10", "program": "our DFT code", "energy_above_hull_meV_per_atom": 20, "magnetic_order": "none"}, "notes_on_the_results": {"notes": ["Part of Hf 5d lies far down, among the s bands, which pull its lower mark down to −10.8 eV, and can pull its centre too, which comes out at −4.27 eV, so neither is given as a value.", "Within 1.5 eV of the Fermi level the density of states, per eV and atom and averaged over about 0.1 eV, is highest (1.08) at +0.90 eV. It stays above half of that from +0.58 to +1.08 eV. Within 1.5 eV of the Fermi level it is lowest (0.019) at −0.05 eV.", "The remaining notes are on the crystal's structure and ground state.", "The ground state's bands, in r²SCAN+rVV10, touch or overlap only slightly, and that functional can close a real gap.", "Spin–orbit coupling takes the ground state's density of states at the Fermi level from 0.04 to 0.10 per eV per atom."]}, "run_times": {"this_property": ["Our DFT code, r²SCAN+rVV10 single point with density of states (3 atoms, 726 k-points, 4,400-point k-mesh for the density of states): 28 s on 4 vCPUs (AMD EPYC)."]}}